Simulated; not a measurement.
{"film": "RuSi", "face": "CsCl-type RuSi(110)", "precursor": "Ru(Me-amd)2(CO)2", "co_reactants": ["SiHCl3", "H2"], "abbreviations": {"HMe-amd": "N,N'-dimethylacetamidine, C4H10N2", "Me-amd": "N,N'-dimethylacetamidinate, C4H9N2"}, "about": "A calculated cycle of thermal atomic layer deposition (ALD), in growth on one face of the film itself, so it says nothing of nucleation on another material. Its values are calculated, and use a measurement only where they say so. The precursor and the process may never have been tried, and volatility wasn't calculated. * marks an adsorbed species, (g) a gas and (s) a solid. Formulas show which atoms are joined, and no multiple bonds.", "caveat": "In rev-vdW-DF2's tests of this slab with Cl, CO and an adatom, a finer k-mesh than the energies' moved an energy of adsorption by up to 0.03 eV (1.5%), a wider cell (where the site was the same) by 0.02 eV (1.1%), and more held layers by 0.04 eV (2.2%), where the percentages are of those energies' mean size. The film is taken to be this form of the crystal, though it may grow in another, or be amorphous.", "series": ["Thermal ALD on CsCl-type RuSi(110) with SiHCl3 and then H2, in which the metal's precursor changes", "Thermal ALD on CsCl-type RuSi(110) from Ru(Me-amd)2(CO)2, in which the co-reactant changes", "Thermal ALD from Ru(Me-amd)2(CO)2 and SiHCl3 and then H2, in which the film or its face changes"], "conditions": "Ru(Me-amd)2(CO)2 at 10 Pa for 2 s, then SiHCl3 at 100 Pa for 10 s, then H2 at 100 Pa for 10 s, each followed by 5 s in vacuum.", "method": {"slab": "The slab was cut from the crystal at rev-vdW-DF2's lattice (a = 2.931 Å), and is 6.3 Å thick, with its lowest 50% of atoms held and Ru and Si outermost. In rev-vdW-DF2 it had the lowest surface energy of 8 endings of 5 low-index faces that aren't polar, each in its smallest cell, at chemical potentials midway between those of the film's equilibria with its two neighbouring solids.", "dft": "Plane-wave PAW DFT in our DFT code. Each adsorbed fragment and each step was calculated alone on a slab about 11 to 14 Å wide. Learned potentials proposed poses and paths, and rev-vdW-DF2 gave the structures and the adsorbates' harmonic vibrations. r²SCAN+rVV10, optB88-vdW and RPBE are single points on those. optB88-vdW is close kin to rev-vdW-DF2, so their agreement shows little. RPBE has no dispersion, and can leave a molecule unbound on those structures, which acts as a false barrier to its landing, so its kinetics means little for bulky precursors.", "network": "The steps were listed by rule: the loss of each ligand, the scissions of small fragments, chosen transfers of H and of ligands, and the ways to volatile products. A step outside that list may be faster. A metal complex or silane that any of our cycles doses is taken only in the pose in which it lands, even where a step makes it on the face. Some have a form that is lower by 0.2 to about 2 eV, so such a step can be far too slow. A larger ligand breaks down only by the one or two routes that a rough search with the learned potential PET-MAD found easiest, and takes H in one order. That choice matters: for one Ru precursor, adding other cycles' carbon fragments cut the growth 7 to 600 times, and the precursor's own deposition thousands of times.", "rates": "Harmonic transition-state theory, on the adsorbates' own modes less a saddle's lowest, with those under 50 cm⁻¹ raised to that, and ideal gases with their full entropy. There's no tunnelling, and equivalent paths count once. Diffusion and a molecule's landing in its adsorbed state are assumed to have no barrier. An atom joins or leaves a solid, with no barrier, as a bare adatom. On a flat face a lone one usually lies well above the solid, so the last ligand may leave more easily at a real step or island. A metal atom can also do so with one of the face's O, as at a kink, and in a further run with one halogen. Either can give etching, which may or may not be real. Where DFT's layers of a compound film's own elements, or of Al or Zn, gather into islands, atoms also pass straight between those and the solids, which can speed etching as well as growth, though a step's values are a lone adatom's. Other atoms first have to leave theirs.", "simulation": "Our own mean-field rate equations, with 15 sites a nm² and nothing fitted to measurements, ran from the clean face for up to 100 cycles. Residues can go on building up for thousands, so even a growth that isn't marked as still changing may later fall, or stop. By-products never return, one with a metal, Si or B but no C or H leaves no faster than its vapour pressure in that functional allows (where it isn't also a reactant, and the calculated solids and 100 Pa of O2 can make it up; RPBE's is often many powers of ten above the others', and can give false etching), and the face keeps its structure. In a cycle, residues stay on top and block the face, and a solid that their chemical potentials favour is only noted. The precursor was also run by itself, on the steps that all its cycles on this face share, and once more with its metal's carbides, nitrides, oxides and phosphides free to grow and one atomic layer of the film within reach. Any carbon of its own can also become graphite, with no barrier, in a third such run, and in no other. In those three its own O, and its N except on a nitride, are crowded as its other fragments are. No other solid has a surface of its own, so the model can miss the growth of an oxide that ends a real window. The cycles ended sooner only where they repeated exactly, or were very slow to integrate. Any others are marked as still changing if their deposit varied by over 5% plus 0.005 atoms a nm² in the last 30, unless they swing. A swing's mean can depend on the time steps. The metal and each calculated compound of the film's two elements can grow, with no barrier to nucleation or to mixing, though a bare metal atom reaches a compound only through its pure solid, and one atomic layer of the earlier film can react in each cycle, or in the whole of a reactant's run by itself. Many windows rest on that depth. Si or B that nothing takes up stays adsorbed, so its dose limits itself by assumption. Bare foreign adatoms that are under 1e-20 a site name no solid, unless the face also holds islands of them, or bare carbon chains. A gas whose solids weren't calculated is assumed to have another halide's vapour pressure: RuCl3 takes RuI3's. In rev-vdW-DF2 at 300 °C, 37 pairs of one metal's like chlorides, bromides and iodides, of which at least one was under 100 Pa, differed by a mean 0.8 powers of ten (6% of the free energy of vaporisation), and Mo's and Rh's fluorides by up to 4.", "crowding": "A fragment's binding weakens as in DFT's layers of it, or of one with the same two or more atoms other than H, and steeply beyond the densest, which a small cell can make too sharp for a large ligand. Any other, and NH3, is raised by the layer's spreading pressure times its van der Waals footprint, and if it's volatile by at most its binding. Any attraction in DFT's layers is left out, unless single atoms gather into islands. A gas with a calculated vapour pressure counts as volatile above 1e-4 Pa, a sharp switch that can itself start or stop the growth. Only this cycle's own layers lend their curves, so another cycle on this face may crowd the same fragment differently. A molecule that may lie on top of the layer takes almost no room, so one that evaporates slowly can pile up past a layer. A metal complex's saddle is raised as its reactants are, and any other by the mean of its two sides. There are no hydrogen bonds between unlike species, so NH3 and H2O are hindered too much. In 5678 of our rev-vdW-DF2 calculations of a fragment or a saddle in a layer of another, made after this rule was chosen, the mean rise was 0.52 eV, and 0.80 eV by this rule, whose mean error was 0.50 eV (77% of the rises' mean size). 40% of those layers were of O, CO, Cl or F, and 75% on pure metals. A full layer can jam, since a step's products need their whole size in it, which can give a false lack of growth. Growth can be very sensitive to those sizes: making one residue 7% smaller cut one cycle's a hundredfold, and giving fragments that differ only in H their own sizes, in place of one, moved some onsets by over 200 K, in several functionals alike. The model also assumes that H crowds only H, that bare metal atoms crowd only each other, that a co-reactant's own O, N, halogen, Si, B, Al or Zn species crowd only each other (but for O beside a halide or oxide precursor), and that all the rest crowd each other. In DFT's layers those groups do crowd each other. The assumption stands in for a real layer's defects and for reactions on top of it, so the groups' amounts can add up to more than a real face holds. One further run has a single group. Where a layer was calculated in two cells, and its lone fragment binds more strongly in the wider one than in the narrower, that gain is left out, as is any smaller repulsion."}, "checks_against_measurements": ["This model missed our pass mark against published processes (70% of each outcome right, and temperatures within 50 K, better than guessing their median and 75% in order). So did an earlier version, whose cases guided its changes. It ran at its own doses, on flat faces, and is fitted to no case, but wasn't built blind to any. Growth counted, self-limited or not, at any temperature that the paper tried, unless one foreign solid stayed favoured. The figures are rev-vdW-DF2's. Its new cases are too few for a pass. Of 6 processes that grew the metal, it grew it in 3, but all of those are just old cases with one more dose. In 6 that grew an oxide or a nitride, it grew no metal, but nothing else either. For 7 precursors, its temperatures of decomposition were a mean 219 K from the published ones (42% of the absolute temperature; +162 K with its sign), or 120 K (23%; +40 K) if their carbon can become graphite, against 85 K for guessing their median. Many of the published ones are only upper bounds, and one is disputed. On the old cases, which are no test of the changes, it grew the metal in 19 of the 24 that did (RPBE in 4, and rev-vdW-DF2 in 2 if every adsorbate crowds every other), and wrongly in 3 of the 11 that didn't. It was off by 78 K (16%; +58 K) in 18 lowest reported temperatures of growth, against 47 K for guessing, and by 267 K (50%; +255 K) in 8 of decomposition, or 126 K (24%; +37 K) with graphite, against 86 K. Temperatures outside 50 to 650 °C count as those ends, and without graphite 9 of the 15 precursors didn't decompose below 650 °C. Most of the processes that grew the metal burn the ligands of Ru, Rh or Ir, and none confirms the model's growth from a chloride, or of a silicide or an aluminide.", "Against the tabulated enthalpies of 26 whole reactions of 12 precursors (halides, carbonyls and RuO₄), for each molecule of precursor, the mean absolute error was 1.57 eV (47% of the mean size) in rev-vdW-DF2, 1.59 (47%) in r²SCAN+rVV10, 1.94 (57%) in optB88-vdW and 1.76 (52%) in RPBE. Every one was too far uphill in every method, so the methods' spread doesn't show this error. VASP repeated three of them in all but RPBE, and was a further 0.05 to 0.36 eV uphill (2% to 13% of the error). In rev-vdW-DF2, 93 differences between them of over 0.3 eV (5.1 on average) were 15% off, and 95% had the right sign. So rev-vdW-DF2 missed our pass mark (0.5 eV and 15%). For 3 that burn two precursors' ligands, the mean absolute error was 5.53 eV (8.9% of the mean size) in rev-vdW-DF2, 4.46 (7.1%) in r²SCAN+rVV10, 5.67 (9.1%) in optB88-vdW and 4.88 (7.8%) in RPBE. So rev-vdW-DF2 missed our pass mark (the same).", "Against 15 barriers of small molecules on Ru, Rh, Ir and NiAl, derived from measurements (three are those of functionals that match molecular beams, one of them RPBE), the mean absolute error was 0.41 eV (46% of the mean size) in rev-vdW-DF2, 0.50 (55%) in r²SCAN+rVV10, 0.35 (39%) in optB88-vdW and 0.16 (18%) in RPBE. On average rev-vdW-DF2 put the 7 from the gas 0.56 eV (77%) too low, the 5 splittings on the surface 0.29 eV (31%) too low and the 3 recombinations 0.28 eV (22%) too high. In rev-vdW-DF2, 29 differences between them of over 0.2 eV (0.87 on average) were 58% off, and 86% had the right sign. So rev-vdW-DF2 missed our pass mark (0.2 eV and 25%, with differences under 50% off and 85% right in sign). RPBE met it. Trends between faces are barely tested. No measured case had a halogen, a precursor or a large ligand, or was on Mo or a silicide.", "Against 9 binding energies of H, O and small molecules on Ru, Rh and Ir, derived from measurements, the mean absolute error was 0.33 eV (29% of the mean size) in rev-vdW-DF2, 0.49 (43%) in r²SCAN+rVV10, 0.33 (29%) in optB88-vdW and 0.29 (25%) in RPBE. In rev-vdW-DF2, all of them were too strong. RPBE's error is mostly that of NH₃ and two alkanes, which it binds too weakly or not at all. In rev-vdW-DF2, 7 differences between them of over 0.2 eV (0.61 on average) were 25% off, and 100% had the right sign. So rev-vdW-DF2 missed our pass mark (0.2 eV and 25%, with differences under 50% off and 85% right in sign). Trends between faces are barely tested. No measured case had a halogen, a precursor or a large ligand, or was on Mo or a compound."], "this_network": {"fragments": 98, "steps": {"with a saddle": 154, "with no saddle on their lowest proposed path": 3, "with an estimated top": 4, "dropped, since a fragment of theirs falls apart by itself": 1}, "layers": 23}, "how_steps_are_given": "Each functional's list is the reaction energy and the barrier (electronic, in eV), and log10 of the rate constant per second at 200, 300 and 400 °C. All are for the bare face, and count from reactants that lie apart, so crowding changes them. A rate is the constant times each reactant's coverage, and a landing's is for one site at its dose's pressure. The bonds and the prefactor are rev-vdW-DF2's, and the prefactor goes with the electronic barrier at 300 °C. The lists of fastest steps rank only scissions, chosen transfers and desorption, and not additions or most other reverse steps, which may be faster.", "cycle": {"simulation": "rev-vdW-DF2's at 375 °C", "outcome": "self-limited growth; a dose converts or removes nearly all of the main solid within reach, so the amounts may depend on that assumed depth", "its last cycle's balance for each Ru atom, to two figures, without traces but with side reactions, which an endless supply of gas can make huge": "Ru(Me-amd)2(CO)2(g) + 700 SiHCl3(g) → 0.31 Ru2Si3(s) + 0.38 RuSi(s) + 180 SiCl4(g) + 0.82 CH3NCCH2(g) + 520 SiCl2(g) + 0.45 C2H4(g) + 1.1 C2H2(g) + 2.2 HCN(g) + 2 CO(g) + 180 H2(g) + 340 HCl(g) + 0.92 NH3(g)", "route": "One closed route along that cycle's net flows, for one unit of Ru2Si3. Others run beside it, so its net reaction needn't be the balance. On balance this route takes up no H2.", "net": {"reaction": "2 Ru(Me-amd)2(CO)2(g) + 4 SiHCl3(g) → Ru2Si3(s) + SiCl4(g) + 4 CH3NCCH2(g) + 4 HCN(g) + 4 CO(g) + 4 H2(g) + 8 HCl(g)", "electronic energy, and free energy at 200, 300 and 400 °C with each gas at 1 bar, in eV": {"rev-vdW-DF2": [20.9, 5.71, 3.02, 0.32], "r²SCAN+rVV10": [22.7, 7.52, 4.82, 2.12], "optB88-vdW": [21.27, 6.09, 3.4, 0.7], "RPBE": [17.5, 2.32, -0.37, -3.07]}, "agreement": "The functionals disagree on the sign at 300 °C, where they differ by up to 5.19 eV, or 179% of its mean size.", "by_other_methods": {"about": "Enthalpy at 298 K, partly from measurement. The gases and the solid's free atoms are in each method, in Gaussians, with rev-vdW-DF2's vibrations. The atoms condense by their elements' measured enthalpies of sublimation (CRC Handbook, 2000), and a compound forms from its elements in rev-vdW-DF2. It has no spin–orbit coupling, whose lowering of a heavy atom would put deposition further downhill. No rate or simulation uses it. Against the tabulated enthalpies of 12 reductions of gaseous halides and oxides by H₂, the mean absolute error was 0.46 eV (20% of the mean size) in ωB97M-V, 0.55 (23%) in ωB97M(2) and 0.35 (15%) in CCSD(T). So ωB97M-V missed our pass mark (0.5 eV and 15%). On the 26 reactions by which the slabs' methods were checked, the mean absolute error was 0.72 eV (21% of the mean size) in ωB97M-V, 0.85 (25%) in ωB97M(2) and 0.32 (9.4%) in CCSD(T). On the 3 that burn ligands, the mean absolute error was 1.68 eV (2.7% of the mean size) in ωB97M-V, 1.68 (2.7%) in ωB97M(2) and 0.32 (2.1%) in CCSD(T) (on the 1 that gave a value). No scored case had Rh or Ir.", "enthalpy_at_25_°C_eV": {"CCSD(T)": 16.73, "ωB97M-V": 16.74, "ωB97M(2)": 17.91}}}, "doses": [{"dose": "Ru(Me-amd)2(CO)2", "sum": "2 Ru2Si3(s) + 2 Ru(Me-amd)2(CO)2(g) → 6 RuSi(s) + 4 CH3NCCH2(g) + 4 CO(g) + 8 H2(g) + 2 C2* + 4 N*", "steps": [{"step": "Ru(Me-amd)2(CO)2(g) → Ru(Me-amd)2(CO)2*", "times": "2", "rev-vdW-DF2": [-1.29, 0.0, 3.6, 3.6, 3.6], "r²SCAN+rVV10": [-1.52, 0.0, 3.6, 3.6, 3.6], "optB88-vdW": [-1.38, 0.0, 3.6, 3.6, 3.6], "RPBE": [1.22, 1.22, -19.2, -16.7, -15.0]}, {"step": "Ru(Me-amd)2(CO)2* → Ru(Me-amd)2(CO)* + CO*", "times": "2", "rev-vdW-DF2": [-2.53, 0.02, 12.3, 12.3, 12.4], "r²SCAN+rVV10": [-2.69, 0.01, 12.5, 12.5, 12.5], "optB88-vdW": [-2.39, 0.02, 12.3, 12.3, 12.4], "RPBE": [-1.85, 0.07, 11.8, 12.0, 12.0], "bonds_at_the_saddle": "Ru–C 2.35 Å", "log10_prefactor": 12.5}, {"step": "Ru(Me-amd)2(CO)* → Ru(Me-amd)(CO)* + Me-amd*", "times": "2", "rev-vdW-DF2": [-0.18, 0.62, 6.6, 7.8, 8.6], "r²SCAN+rVV10": [-0.27, 0.65, 6.2, 7.4, 8.3], "optB88-vdW": [-0.16, 0.55, 7.3, 8.3, 9.0], "RPBE": [-0.59, 0.52, 7.6, 8.6, 9.3], "bonds_at_the_saddle": "Ru–N 2.94 Å", "log10_prefactor": 13.2}, {"step": "Ru(Me-amd)(CO)* → Ru(CO)* + Me-amd*", "times": "2", "rev-vdW-DF2": [0.68, 0.83, 3.8, 5.3, 6.4], "r²SCAN+rVV10": [0.72, 0.93, 2.8, 4.5, 5.7], "optB88-vdW": [0.67, 0.79, 4.3, 5.7, 6.8], "RPBE": [0.41, 0.76, 4.6, 6.0, 7.0], "bonds_at_the_saddle": "Ru–N 3.05 Å", "log10_prefactor": 12.6}, {"step": "Me-amd* → CH3NC(CH3)NCH2* + H*", "times": "4", "rev-vdW-DF2": [0.39, 1.06, 3.1, 4.9, 6.1], "r²SCAN+rVV10": [0.54, 1.07, 3.0, 4.8, 6.1], "optB88-vdW": [0.35, 1.13, 2.4, 4.3, 5.6], "RPBE": [0.47, 1.17, 1.9, 3.9, 5.3], "bonds_at_the_saddle": "C–H 1.58 Å", "log10_prefactor": 14.2}, {"step": "CH3NC(CH3)NCH2* → CH3NC(CH3)NCH* + H*", "times": "4", "rev-vdW-DF2": [0.46, 0.76, 6.3, 7.5, 8.3], "r²SCAN+rVV10": [0.39, 0.68, 7.1, 8.2, 8.9], "optB88-vdW": [0.63, 0.94, 4.3, 5.9, 7.0], "RPBE": [0.71, 1.01, 3.6, 5.3, 6.5], "bonds_at_the_saddle": "C–H 1.61 Å", "log10_prefactor": 14.2}, {"step": "CH3NC(CH3)NCH* → CH3NC(CH3)N* + CH*", "times": "4", "rev-vdW-DF2": [0.14, 0.95, 3.2, 4.9, 6.1], "r²SCAN+rVV10": [0.04, 0.93, 3.5, 5.1, 6.3], "optB88-vdW": [0.11, 0.92, 3.5, 5.2, 6.4], "RPBE": [0.3, 1.06, 2.1, 4.0, 5.4], "bonds_at_the_saddle": "C–N 1.92 Å", "log10_prefactor": 13.3}, {"step": "CH3NC(CH3)N* → CH3CNCH3* + N*", "times": "4", "rev-vdW-DF2": [0.21, 0.54, 6.7, 7.6, 8.3], "r²SCAN+rVV10": [0.32, 0.67, 5.3, 6.5, 7.3], "optB88-vdW": [0.2, 0.45, 7.7, 8.5, 9.0], "RPBE": [0.23, 0.55, 6.6, 7.5, 8.2], "bonds_at_the_saddle": "C–N 1.94 Å", "log10_prefactor": 12.4}, {"step": "CH3CNCH3* → CH3NCCH2* + H*", "times": "4", "rev-vdW-DF2": [0.5, 0.92, 2.6, 4.0, 5.1], "r²SCAN+rVV10": [0.36, 0.85, 3.3, 4.6, 5.6], "optB88-vdW": [0.55, 1.0, 1.7, 3.3, 4.5], "RPBE": [0.92, 1.35, -2.0, 0.3, 1.9], "bonds_at_the_saddle": "C–H 1.65 Å", "log10_prefactor": 12.1}, {"step": "CH3NCCH2* → CH3NCCH2(g)", "times": "4", "rev-vdW-DF2": [1.86, 1.86, 0.3, 3.6, 5.9], "r²SCAN+rVV10": [2.09, 2.09, -2.1, 1.6, 4.2], "optB88-vdW": [1.8, 1.8, 0.9, 4.1, 6.3], "RPBE": [0.51, 0.51, 13.0, 13.1, 13.1], "log10_prefactor": 20.0}, {"step": "Ru(CO)* → Ru* + CO*", "times": "2", "rev-vdW-DF2": [0.25, 0.47, 7.4, 8.2, 8.8], "r²SCAN+rVV10": [0.13, 0.52, 6.9, 7.8, 8.5], "optB88-vdW": [0.26, 0.52, 6.9, 7.8, 8.5], "RPBE": [0.28, 0.7, 5.0, 6.3, 7.1], "bonds_at_the_saddle": "Ru–C 2.37 Å", "log10_prefactor": 12.4}, {"step": "CO* → CO(g)", "times": "4", "rev-vdW-DF2": [1.77, 1.77, -2.3, 0.8, 3.0], "r²SCAN+rVV10": [1.87, 1.87, -3.4, -0.1, 2.2], "optB88-vdW": [1.72, 1.72, -1.7, 1.3, 3.4], "RPBE": [1.4, 1.4, 1.7, 4.1, 5.7], "log10_prefactor": 16.4}, {"step": "CH* → C* + H*", "times": "4", "rev-vdW-DF2": [0.42, 1.08, 3.0, 4.8, 6.1], "r²SCAN+rVV10": [0.34, 1.17, 2.0, 4.0, 5.4], "optB88-vdW": [0.44, 1.0, 3.9, 5.5, 6.7], "RPBE": [0.61, 1.19, 1.8, 3.8, 5.2], "bonds_at_the_saddle": "C–H 1.75 Å", "log10_prefactor": 14.3}, {"step": "2 C* → C2*", "times": "2", "note": "Its top isn't a converged saddle, but is held where a learned potential's was.", "rev-vdW-DF2": [-0.04, 0.5, 2.7, 4.3], "r²SCAN+rVV10": [0.17, 1.46, -2.1, 0.6, 2.5], "optB88-vdW": [-0.14, 1.2, 0.7, 2.9, 4.4], "RPBE": [-0.55, 1.02, 2.6, 4.4, 5.7], "log10_prefactor": 13.4}, {"step": "2 H* → H2*", "times": "8", "rev-vdW-DF2": [0.1, 0.2, 10.9, 11.2, 11.5], "r²SCAN+rVV10": [0.07, 0.17, 11.2, 11.5, 11.7], "optB88-vdW": [0.12, 0.24, 10.4, 10.8, 11.2], "RPBE": [0.05, 0.16, 11.3, 11.6, 11.8], "bonds_at_the_saddle": "H–H 1.32 Å", "log10_prefactor": 12.9}, {"step": "H2* → H2(g)", "times": "8", "rev-vdW-DF2": [0.35, 0.35, 11.5, 12.1, 12.4], "r²SCAN+rVV10": [0.48, 0.48, 10.1, 10.9, 11.4], "optB88-vdW": [0.26, 0.26, 12.5, 12.8, 13.1], "RPBE": [0.13, 0.13, 13.0, 13.1, 13.1], "log10_prefactor": 15.1}, {"step": "Ru* → Ru(s)", "times": "2", "reaction_energy_eV": {"rev-vdW-DF2": -1.86, "r²SCAN+rVV10": -1.65, "optB88-vdW": -1.77, "RPBE": -1.63}}, {"step": "Ru2Si3(s) → 2 RuSi(s) + Si*", "times": "3", "reaction_energy_eV": {"rev-vdW-DF2": 0.74, "r²SCAN+rVV10": 0.75, "optB88-vdW": 0.87, "RPBE": 0.83}}, {"step": "2/3 Ru(s) + Si* → 1/3 Ru2Si3(s)", "times": "3", "reaction_energy_eV": {"rev-vdW-DF2": -1.12, "r²SCAN+rVV10": -1.31, "optB88-vdW": -1.09, "RPBE": -1.26}}]}, {"dose": "SiHCl3", "sum": "4 SiHCl3(g) + 2 C2* + 4 N* → SiCl4(g) + 2 SiCl3* + SiCl2* + 4 HCN(g)", "steps": [{"step": "SiHCl3(g) → SiHCl3*", "times": "4", "rev-vdW-DF2": [-0.39, 0.0, 4.8, 4.8, 4.6], "r²SCAN+rVV10": [-0.52, 0.0, 4.8, 4.8, 4.8], "optB88-vdW": [-0.43, 0.0, 4.8, 4.8, 4.8], "RPBE": [0.53, 0.53, -4.4, -3.2, -2.3]}, {"step": "SiHCl3* → SiCl3* + H*, with no saddle by assumption", "times": "4", "note": "Many starts of SiHCl3* fell apart as they relaxed on the learned potential PET-MAD, so the simulation lets it split and rejoin with no saddle, beside any path that has one. DFT didn't test that.", "reaction_energy_eV": {"rev-vdW-DF2": -1.3, "r²SCAN+rVV10": -1.28, "optB88-vdW": -1.22, "RPBE": -1.13}}, {"step": "SiCl3* → SiCl2* + Cl*", "rev-vdW-DF2": [0.38, 0.8, 4.7, 6.2, 7.2], "r²SCAN+rVV10": [0.47, 0.9, 3.7, 5.3, 6.5], "optB88-vdW": [0.44, 0.8, 4.7, 6.2, 7.3], "RPBE": [0.43, 0.81, 4.7, 6.2, 7.2], "bonds_at_the_saddle": "Si–Cl 4.38 Å", "log10_prefactor": 13.2}, {"step": "SiCl3* + Cl* → SiCl4*", "note": "Its top is the highest of several saddles.", "rev-vdW-DF2": [1.08, 1.71, -5.8, -2.6, -0.4], "r²SCAN+rVV10": [1.01, 1.73, -6.0, -2.8, -0.5], "optB88-vdW": [0.97, 1.69, -5.6, -2.4, -0.2], "RPBE": [0.61, 1.72, -5.9, -2.7, -0.4], "bonds_at_the_saddle": "Si–Cl 2.15 Å", "log10_prefactor": 12.5}, {"step": "SiCl4* → SiCl4(g)", "rev-vdW-DF2": [0.42, 0.42, 11.8, 12.4, 12.8], "r²SCAN+rVV10": [0.52, 0.52, 10.7, 11.4, 11.9], "optB88-vdW": [0.51, 0.51, 10.8, 11.6, 12.1], "RPBE": [-0.4, 0.0, 13.0, 13.1, 13.1], "log10_prefactor": 16.0}, {"step": "C2* → 2 C*", "times": "2", "note": "Its top isn't a converged saddle, but is held where a learned potential's was.", "rev-vdW-DF2": [0.04, -0.1, 2.1, 3.7], "r²SCAN+rVV10": [-0.17, 1.29, -0.5, 1.9, 3.5], "optB88-vdW": [0.14, 1.34, -1.0, 1.4, 3.1], "RPBE": [0.55, 1.57, -3.5, -0.6, 1.4], "log10_prefactor": 13.2}, {"step": "C* + H* → CH*", "times": "4", "rev-vdW-DF2": [-0.42, 0.66, 6.1, 7.3, 8.1], "r²SCAN+rVV10": [-0.34, 0.83, 4.3, 5.8, 6.9], "optB88-vdW": [-0.44, 0.55, 7.2, 8.2, 9.0], "RPBE": [-0.61, 0.58, 6.9, 8.0, 8.7], "bonds_at_the_saddle": "C–H 1.75 Å", "log10_prefactor": 13.1}, {"step": "CH* + N* → HCN*", "times": "4", "rev-vdW-DF2": [0.09, 1.3, -0.7, 1.7, 3.5], "r²SCAN+rVV10": [0.17, 1.36, -1.2, 1.3, 3.1], "optB88-vdW": [0.05, 1.31, -0.7, 1.7, 3.4], "RPBE": [-0.42, 1.2, 0.4, 2.6, 4.2], "bonds_at_the_saddle": "C–N 1.95 Å", "log10_prefactor": 13.2}, {"step": "HCN* → HCN(g)", "times": "4", "rev-vdW-DF2": [0.84, 0.84, 7.1, 8.5, 9.5], "r²SCAN+rVV10": [0.9, 0.9, 6.5, 8.0, 9.0], "optB88-vdW": [0.82, 0.82, 7.4, 8.7, 9.7], "RPBE": [0.35, 0.35, 12.4, 12.8, 13.1], "log10_prefactor": 15.9}]}, {"dose": "H2", "sum": "6 RuSi(s) + 2 SiCl3* + SiCl2* + 4 H2(g) → 3 Ru2Si3(s) + 8 HCl(g)", "steps": [{"step": "SiCl3* → SiCl2* + Cl*", "times": "2", "values": "as above"}, {"step": "SiCl2* → SiCl* + Cl*", "times": "3", "rev-vdW-DF2": [0.42, 0.55, 6.7, 7.8, 8.5], "r²SCAN+rVV10": [0.42, 0.59, 6.4, 7.5, 8.2], "optB88-vdW": [0.49, 0.58, 6.4, 7.5, 8.2], "RPBE": [0.52, 0.65, 5.6, 6.9, 7.7], "bonds_at_the_saddle": "Si–Cl 2.58 Å", "log10_prefactor": 12.6}, {"step": "H2(g) → H2*", "times": "4", "rev-vdW-DF2": [-0.35, 0.0, 5.8, 5.7, 5.7], "r²SCAN+rVV10": [-0.48, 0.0, 5.8, 5.7, 5.7], "optB88-vdW": [-0.26, 0.0, 5.8, 5.7, 5.7], "RPBE": [-0.13, 0.0, 4.9, 4.8, 4.8]}, {"step": "SiCl* → Cl* + Si*", "times": "3", "rev-vdW-DF2": [0.71, 0.82, 3.9, 5.4, 6.5], "r²SCAN+rVV10": [0.86, 0.99, 2.1, 4.0, 5.2], "optB88-vdW": [0.72, 0.79, 4.2, 5.7, 6.7], "RPBE": [1.0, 1.05, 1.4, 3.4, 4.7], "bonds_at_the_saddle": "Si–Cl 2.49 Å", "log10_prefactor": 12.6}, {"step": "2 RuSi(s) + Si* → Ru2Si3(s)", "times": "3", "reaction_energy_eV": {"rev-vdW-DF2": -0.74, "r²SCAN+rVV10": -0.75, "optB88-vdW": -0.87, "RPBE": -0.83}}, {"step": "H2* → 2 H*", "times": "4", "rev-vdW-DF2": [-0.1, 0.09, 12.7, 12.8, 12.8], "r²SCAN+rVV10": [-0.07, 0.09, 12.7, 12.8, 12.8], "optB88-vdW": [-0.12, 0.12, 12.4, 12.5, 12.6], "RPBE": [-0.05, 0.1, 12.6, 12.7, 12.8], "bonds_at_the_saddle": "H–H 1.32 Å", "log10_prefactor": 13.6}, {"step": "Cl* + H* → HCl*", "times": "8", "rev-vdW-DF2": [0.74, 0.8, 4.9, 6.3, 7.3], "r²SCAN+rVV10": [0.75, 0.88, 4.0, 5.6, 6.6], "optB88-vdW": [0.72, 0.8, 4.8, 6.2, 7.2], "RPBE": [0.59, 0.74, 5.5, 6.8, 7.7], "bonds_at_the_saddle": "Cl–H 1.51 Å", "log10_prefactor": 13.3}, {"step": "HCl* → HCl(g)", "times": "8", "rev-vdW-DF2": [0.25, 0.25, 11.9, 12.2, 12.4], "r²SCAN+rVV10": [0.33, 0.33, 11.1, 11.6, 11.9], "optB88-vdW": [0.25, 0.25, 11.9, 12.2, 12.4], "RPBE": [-0.18, 0.0, 13.0, 13.1, 13.1], "log10_prefactor": 14.5}]}]}, "competing_reactions": {"fastest_steps_of_each_reactant_and_ligand": {"Ru(Me-amd)2(CO)2*": [{"step": "Ru(Me-amd)2(CO)2* → Ru(Me-amd)2(CO)* + CO*", "values": "as above"}, {"step": "Ru(Me-amd)2(CO)2* → Ru(Me-amd)2(CO)2(g)", "rev-vdW-DF2": [1.29, 1.29, 9.1, 11.3, 12.9], "r²SCAN+rVV10": [1.52, 1.52, 6.7, 9.4, 11.2], "optB88-vdW": [1.38, 1.38, 8.1, 10.6, 12.2], "RPBE": [-1.22, 0.0, 13.0, 13.1, 13.1], "log10_prefactor": 22.7}, {"step": "Ru(Me-amd)2(CO)2* → Ru(Me-amd)(CO)2* + Me-amd*", "note": "Its top isn't a converged saddle, but is held where a learned potential's was.", "rev-vdW-DF2": [-2.64, 0.37, 8.1, 8.8, 9.3], "r²SCAN+rVV10": [-2.81, 0.31, 8.8, 9.3, 9.7], "optB88-vdW": [-2.46, 0.44, 7.4, 8.2, 8.8], "RPBE": [-2.26, 0.69, 4.7, 6.0, 6.9], "log10_prefactor": 12.0}], "SiHCl3*": [{"step": "SiHCl3* → SiHCl3(g)", "rev-vdW-DF2": [0.39, 0.39, 12.4, 13.0, 13.1], "r²SCAN+rVV10": [0.52, 0.52, 11.0, 11.8, 12.3], "optB88-vdW": [0.43, 0.43, 12.1, 12.7, 13.0], "RPBE": [-0.53, 0.0, 13.0, 13.1, 13.1], "log10_prefactor": 16.4}, {"step": "SiHCl3* → SiCl3* + H*", "note": "Its top isn't a converged saddle, but is held where a learned potential's was.", "rev-vdW-DF2": [-1.3, 0.03, 11.9, 11.9, 12.0], "r²SCAN+rVV10": [-1.28, 0.07, 11.5, 11.6, 11.7], "optB88-vdW": [-1.22, 0.0, 12.2, 12.2, 12.2], "RPBE": [-1.13, 0.0, 13.0, 13.1, 13.1], "log10_prefactor": 12.2}, {"step": "SiHCl3* → SiHCl2* + Cl*", "note": "Its top is the highest of several saddles.", "rev-vdW-DF2": [-1.06, 0.62, 5.7, 6.9, 7.7], "r²SCAN+rVV10": [-1.02, 0.69, 5.0, 6.3, 7.2], "optB88-vdW": [-0.92, 0.66, 5.3, 6.5, 7.4], "RPBE": [-0.87, 0.96, 2.1, 3.9, 5.1], "bonds_at_the_saddle": "Cl–Si 2.15 Å", "log10_prefactor": 12.3}], "H2*": [{"step": "H2* → 2 H*", "values": "as above"}, {"step": "H2* → H2(g)", "values": "as above"}], "Me-amd*": [{"step": "Me-amd* → CH3NC(CH3)NCH2* + H*", "values": "as above"}, {"step": "Me-amd* → CH3CNCH3* + CH3N*", "rev-vdW-DF2": [-0.03, 1.31, -0.7, 1.6, 3.2], "r²SCAN+rVV10": [0.03, 1.29, -0.5, 1.8, 3.4], "optB88-vdW": [-0.03, 1.33, -0.9, 1.4, 3.1], "RPBE": [0.13, 1.72, -5.1, -2.0, 0.1], "bonds_at_the_saddle": "C–N 2.16 Å", "log10_prefactor": 13.1}], "CO*": [{"step": "CO* → CO(g)", "values": "as above"}, {"step": "CO* → C* + O*", "rev-vdW-DF2": [0.97, 2.82, -17.4, -12.3, -8.6], "r²SCAN+rVV10": [0.8, 2.87, -17.9, -12.6, -9.0], "optB88-vdW": [0.95, 2.78, -16.9, -11.9, -8.3], "RPBE": [1.68, 3.33, -22.9, -16.8, -12.5], "bonds_at_the_saddle": "C–O 1.84 Å", "log10_prefactor": 12.5}]}, "the_precursor_alone": {"about": "One dose and purge of the precursor on the clean face at 400 °C, in rev-vdW-DF2's simulation.", "gases_given_off_less_taken_up_per_nm2": {"H2(g)": 8.6, "CO(g)": 3.0, "HCN(g)": 1.9, "Ru(Me-amd)2(CO)2(g)": -1.5, "CH3NCCH2(g)": 1.4, "C2H2(g)": 0.39, "CH3CHNCH3(g)": 0.032}, "left_on_each_nm2": {"N*": 2.6, "C2*": 2.5}, "one_of_its_routes": "3 RuSi(s) + Ru(Me-amd)2(CO)2(g) → Ru4Si3(s) + 2 CH3NCCH2(g) + 2 CO(g) + 4 H2(g) + C2* + 2 N*", "steps": [{"step": "Ru(Me-amd)2(CO)2(g) → Ru(Me-amd)2(CO)2*", "values": "as above"}, {"step": "Ru(Me-amd)2(CO)2* → Ru(Me-amd)2(CO)* + CO*", "values": "as above"}, {"step": "Ru(Me-amd)2(CO)* → Ru(Me-amd)(CO)* + Me-amd*", "values": "as above"}, {"step": "Ru(Me-amd)(CO)* → Ru(CO)* + Me-amd*", "values": "as above"}, {"step": "Me-amd* → CH3NC(CH3)NCH2* + H*", "times": "2", "values": "as above"}, {"step": "CH3NC(CH3)NCH2* → CH3NC(CH3)NCH* + H*", "times": "2", "values": "as above"}, {"step": "CH3NC(CH3)NCH* → CH3NC(CH3)N* + CH*", "times": "2", "values": "as above"}, {"step": "CH3NC(CH3)N* → CH3CNCH3* + N*", "times": "2", "values": "as above"}, {"step": "CH3CNCH3* → CH3NCCH2* + H*", "times": "2", "values": "as above"}, {"step": "CH3NCCH2* → CH3NCCH2(g)", "times": "2", "values": "as above"}, {"step": "Ru(CO)* → Ru* + CO*", "values": "as above"}, {"step": "CO* → CO(g)", "times": "2", "values": "as above"}, {"step": "CH* → C* + H*", "times": "2", "values": "as above"}, {"step": "2 C* → C2*", "values": "as above"}, {"step": "2 H* → H2*", "times": "4", "values": "as above"}, {"step": "H2* → H2(g)", "times": "4", "values": "as above"}, {"step": "Ru* → Ru(s)", "values": "as above"}, {"step": "4 RuSi(s) → Ru4Si3(s) + Si*", "times": "3/4", "reaction_energy_eV": {"rev-vdW-DF2": 1.35, "r²SCAN+rVV10": 1.62, "optB88-vdW": 1.16, "RPBE": 1.5}}, {"step": "4/3 Ru(s) + Si* → 1/3 Ru4Si3(s)", "times": "3/4", "reaction_energy_eV": {"rev-vdW-DF2": -1.29, "r²SCAN+rVV10": -1.57, "RPBE": -1.47}}]}, "by_thermodynamics": {"about": "Each reactant's most favourable overall reaction by itself or with the film, whatever its rate, among the calculated solids and this network's gases, by rev-vdW-DF2's free energy at 300 °C.", "Ru(Me-amd)2(CO)2": {"reaction": "4 RuSi(s) + Ru(Me-amd)2(CO)2(g) → Si3N4(s) + SiO2(s) + 5 Ru(s) + 11/2 C(s) + 9/2 CH4(g)", "electronic energy, and free energy at 200, 300 and 400 °C with each gas at 1 bar, in eV": {"rev-vdW-DF2": [-11.86, -13.18, -13.38, -13.58], "r²SCAN+rVV10": [-12.8, -14.13, -14.33, -14.52], "optB88-vdW": [-13.08, -14.4, -14.61, -14.8], "RPBE": [-9.38, -10.7, -10.91, -11.1]}, "agreement": "The functionals agree on the sign at 300 °C, where they differ by up to 3.70 eV, or 28% of its mean size."}, "SiHCl3": {"reaction": "1/2 RuSi(s) + SiHCl3(g) → 1/4 Ru2Si3(s) + 3/4 SiCl4(g) + 1/2 H2(g)", "electronic energy, and free energy at 200, 300 and 400 °C with each gas at 1 bar, in eV": {"rev-vdW-DF2": [-0.15, -0.22, -0.23, -0.24], "r²SCAN+rVV10": [-0.12, -0.19, -0.2, -0.21], "optB88-vdW": [-0.15, -0.21, -0.22, -0.23], "RPBE": [-0.06, -0.13, -0.13, -0.14]}, "agreement": "The functionals agree on the sign at 300 °C, where they differ by up to 0.10 eV, or 51% of its mean size."}, "H2": "none"}, "decomposition_in_the_gas": {"method": "Single points in Gaussian bases in our DFT code, on PBE0-D3(BJ) structures, for the single steps that a search with the learned potential OrbMol-v2 found likeliest. Saddles have transition-state theory's rates, and bonds that break without one a ceiling, from rejoining at every collision. The rates are for 10 Pa of the vapour in 100 Pa of N2, and are forward ones alone, so less is lost where the products rejoin. Surfaces, chains and routes of several steps aren't counted, and can be far faster. Against 5 measured rates of silanes' and aluminium alkyls' eliminations at high pressure, the rates were off by a mean factor of 18.1 in ωB97M-V, 19.8 in PBE0-D3(BJ) and 86.0 in r²SCAN-D4. As free-energy barriers, in ωB97M-V, 8 differences between them of over 0.2 eV (0.68 on average) were 29% off, and 100% had the right sign. So ωB97M-V missed our pass mark (tenfold, with differences under 50% off and 85% right in sign). No transition metal's rate was checked, nor the slowing at low pressure. These rates aren't in the simulation.", "Ru(Me-amd)2(CO)2": {"fastest_at_400_°C": "Ru(Me-amd)2(CO)2 → Ru(Me-amd)2(CO) + CO", "log10 of a ceiling on the calculated channels' forward rate per second at 200, 300 and 400 °C": {"ωB97M-V": [0.5, 3.6, 5.7], "PBE0-D3(BJ)": [-1.7, 1.6, 4.0], "r²SCAN-D4": [-1.7, 2.1, 3.8], "ωB97M(2)": [-1.5, 2.0, 4.4], "CCSD(T)": [-0.5, 2.7, 5.0]}}, "SiHCl3": {"fastest_at_400_°C": "SiHCl3 → SiCl2 + HCl", "log10 of the calculated channels' forward rate per second at 200, 300 and 400 °C": {"ωB97M-V": [-18.0, -12.5, -8.6], "PBE0-D3(BJ)": [-16.2, -11.0, -7.4], "r²SCAN-D4": [-15.6, -10.5, -7.0], "ωB97M(2)": [-18.8, -13.1, -9.2], "CCSD(T)": [-18.4, -12.8, -8.9]}}, "H2": {"fastest_at_400_°C": "H2 → 2 H", "log10 of a ceiling on the calculated channels' forward rate per second at 200, 300 and 400 °C": {"ωB97M-V": [-39.8, -31.6, -25.8], "PBE0-D3(BJ)": [-38.0, -30.1, -24.5], "r²SCAN-D4": [-39.4, -31.3, -25.6], "ωB97M(2)": [-39.8, -31.6, -25.8], "CCSD(T)": [-40.2, -31.9, -26.1]}}}}, "simulated_growth": {"about": "Simulated every 25 °C. Growth is the metal's atoms a nm² in the last cycle, and counts from 0.15. It's unlimited, as in chemical vapour deposition, if it's over 30 or if a dose of the precursor by itself still deposits over a quarter as much after 200 to 1,900 s of it, on the shared steps, which lack any traps or routes that this cycle's add. That deposit may then still be changing, by tenfold or more. What one reactant deposits otherwise is named at about that share, and etching is a net loss of the metal. Such rates assume an endless supply of gas. Self-limited growth needn't be saturated, since the cycle may clear the residues that stop a reactant by itself. A window is where growth is self-limited, the metal's share of the deposit is within 9 at.% of the film's, the precursor doesn't go on depositing with its residues, and no foreign solid is named. One is named only if it's favoured at the end of every dose (in unlimited growth, of the precursor's), among the elements and the incomplete set of compounds, nearly all binary, that were calculated. The face also has to hold over one atom a nm² of each of its foreign elements, even if only in whole ligands, so a solid may be favoured within a window too. Of several, the one that gains most for each of its atoms is named, though another may be more stable. Where the cycles swing, and no solid passes that test in all of them, one that passes it in over half of them is named. All four functionals put every checked deposition from a halide, a carbonyl or RuO4 too far uphill, by about half of its enthalpy's mean size, so a lack of growth, or etching, may be false even where they agree.", "doubt": "At 350 to 400 °C in rev-vdW-DF2; 400 to 450 °C in r²SCAN+rVV10 the deposit's ratio of Si to Ru is over an eighth off 1, so some or all of it is another silicide or the metal, though it counts as RuSi. Any metal from the precursor by itself grows at this compound face's rates, though it would soon cover the face, so such growth may be false. The precursor's carbon has no sink in the model's main runs, so any that stays shuts the face, and limits the growth by assumption. A lack of deposition by the precursor alone, or a window's upper end, is therefore no sign that it's stable. In the other limit, if its carbon can also become graphite with no barrier, which may be too easy, the precursor alone first goes on depositing at 425 °C in rev-vdW-DF2. Only bare C atoms and chains become graphite, so any other fragments can jam the face, and delay that by over 100 K. In rev-vdW-DF2 at 375 °C more of the metal goes into Ru2Si3 than into RuSi. It counts as the film because the whole deposit is within 9 at.% of its composition. At 200 °C in rev-vdW-DF2; 225 to 250 °C in r²SCAN+rVV10; 200 to 225 °C in optB88-vdW the cycles don't settle, but swing, and their mean is given. Such swings need the model's uniform layer, and may not be real. In rev-vdW-DF2 at 250 to 375 °C a dose converts or removes nearly all of the main solid in the one layer within reach, so with a deeper reach it might go on. Near or below the simulated amounts of NH* and N*, DFT's layers rebuild the face or react, so their saturation is unsure, and a real face may go on reacting.", "rev-vdW-DF2": {"outcomes": {"50 to 200 °C": "no growth of RuSi, with solid Si3N4 favoured", "225 °C": "self-limited growth, off the film's composition, with solid Si3N4 favoured", "250 to 300 °C": "self-limited growth, off the film's composition, with solid Si3N4 favoured; a dose converts or removes nearly all of the main solid within reach, so the amounts may depend on that assumed depth", "325 °C": "self-limited growth, with solid Si3N4 favoured; a dose converts or removes nearly all of the main solid within reach, so the amounts may depend on that assumed depth", "350 to 375 °C": "self-limited growth; a dose converts or removes nearly all of the main solid within reach, so the amounts may depend on that assumed depth", "425 °C": "unlimited growth, with solid C favoured", "450 to 575 °C": "unlimited growth, with solid C favoured; the precursor by itself deposits more if its residues can form RuC (which is unstable to its elements at 300 °C, and so stands for an impure film)", "600 to 650 °C": "unlimited growth, with solid C favoured"}, "°C": [100, 150, 200, 250, 300, 350, 400], "Ru in a cycle": [0, 0.021, 0.14, 0.43, 0.9, 1.3, 1.5], "Si in a cycle": [0, 0.032, 0.22, 0.65, 1.3, 1.8, 1.8], "Ru from the precursor alone, with no sink for its carbon": [0.02, 0.0058, 0, 0.0084, 0.015, 0.029, 0.21], "Ru from the precursor alone, if its residues can form solids, and its carbon graphite, with no barrier": [0.02, 0.0059, 0.008, 0, 0, 0.012, 0.11], "earlier_cycles_that_did_grow_where_the_last_doesn't,_if_ten_or_more": {"100 °C": 16, "125 °C": 12, "150 °C": 10}, "where_the_layer_swings_from_cycle_to_cycle_so_that_the_last_ones'_mean_is_given": "200 °C", "C left in broken ligands by its first dose": [4.6, 7.1, 4.8, 5.2, 5.4, 5.3, 5.1], "at_200_°C_where_the_cycles_give_no_growth": {"left_on_each_nm2": {"N*": 7.3, "Si*": 1.5, "NH*": 1.2, "SiCl*": 0.97}}}, "r²SCAN+rVV10": {"outcomes": {"50 to 250 °C": "no growth of RuSi, with solid Si3N4 favoured", "275 to 300 °C": "self-limited growth, off the film's composition, with solid Si3N4 favoured", "325 °C": "self-limited growth, off the film's composition, with solid Si3N4 favoured; a dose converts or removes nearly all of the main solid within reach, so the amounts may depend on that assumed depth", "350 to 375 °C": "self-limited growth, with solid Si3N4 favoured; a dose converts or removes nearly all of the main solid within reach, so the amounts may depend on that assumed depth", "400 to 450 °C": "self-limited growth; a dose converts or removes nearly all of the main solid within reach, so the amounts may depend on that assumed depth", "475 to 525 °C": "unlimited growth, with solid C favoured", "550 °C": "unlimited growth, with solid C favoured; the precursor by itself deposits more if its residues can form RuC (which is unstable to its elements at 300 °C, and so stands for an impure film)", "575 to 650 °C": "unlimited growth, with solid C favoured; a dose converts or removes nearly all of the main solid within reach, so the amounts may depend on that assumed depth; the precursor by itself deposits more if its residues can form RuC (which is unstable to its elements at 300 °C, and so stands for an impure film)"}, "°C": [100, 150, 200, 250, 300, 350, 400], "Ru in a cycle": [0.012, 0, 0.02, 0.1, 0.34, 0.8, 1.4], "Si in a cycle": [0, 0, 0.03, 0.15, 0.52, 1.1, 1.9], "Ru from the precursor alone, with no sink for its carbon": [0, 0, 0, 0.0079, 0.018, 0.013, 0.022], "Ru from the precursor alone, if its residues can form solids, and its carbon graphite, with no barrier": [0, 0, 0, 0.017, 0, 0, 0.011], "earlier_cycles_that_did_grow_where_the_last_doesn't,_if_ten_or_more": {"125 °C": 12, "150 °C": 11, "175 °C": 12}, "where_the_layer_swings_from_cycle_to_cycle_so_that_the_last_ones'_mean_is_given": "225 to 250 °C", "C left in broken ligands by its first dose": [4.5, 6.8, 6.5, 4.8, 5.1, 5.0, 4.5], "at_250_°C_where_the_cycles_give_no_growth": {"left_on_each_nm2": {"N*": 7.5, "Si*": 3.9, "SiCl*": 1.6, "NH*": 0.9}}}, "optB88-vdW": {"outcomes": {"50 to 200 °C": "no growth of RuSi, with solid Si3N4 favoured", "225 °C": "self-limited growth, off the film's composition, with solid Si3N4 favoured", "250 °C": "self-limited growth, off the film's composition, with solid Si3N4 favoured; a dose converts or removes nearly all of the main solid within reach, so the amounts may depend on that assumed depth", "275 to 325 °C": "self-limited growth, with solid Si3N4 favoured; a dose converts or removes nearly all of the main solid within reach, so the amounts may depend on that assumed depth", "350 °C": "self-limited growth; a dose converts or removes nearly all of the main solid within reach, so the amounts may depend on that assumed depth", "375 to 425 °C": "self-limited growth, off the film's composition", "450 to 650 °C": "unlimited growth, off the film's composition, with solid C favoured"}, "°C": [100, 150, 200, 250, 300, 350, 400], "Ru in a cycle": [0, 0, 0.12, 0.51, 1.3, 1.7, 1.8], "Si in a cycle": [0.053, 0.0059, 0.18, 0.74, 1.5, 1.6, 0.49], "Ru from the precursor alone, with no sink for its carbon": [0.027, 0.012, 0.013, 0.0098, 0.0059, 0.016, 0.097], "Ru from the precursor alone, if its residues can form solids, and its carbon graphite, with no barrier": [0.028, 0.018, 0.012, 0.011, 0.0064, 0, 0.076], "earlier_cycles_that_did_grow_where_the_last_doesn't,_if_ten_or_more": {"125 °C": 10, "150 °C": 12}, "where_the_layer_swings_from_cycle_to_cycle_so_that_the_last_ones'_mean_is_given": "100 and 200 to 225 °C", "C left in broken ligands by its first dose": [4.6, 8.1, 5.0, 4.3, 4.3, 4.7, 4.8], "at_200_°C_where_the_cycles_give_no_growth": {"left_on_each_nm2": {"N*": 6.5, "NH*": 2.2, "SiCl2*": 1.4, "SiCl3*": 0.77}}}, "RPBE": {"outcomes": {"50 to 650 °C": "no growth of RuSi"}, "°C": [100, 150, 200, 250, 300, 350, 400], "Ru in a cycle": [0, 0, 0, 0, 0, 0, 0], "Si in a cycle": [0, 0, 0, 0, 0, -0.03, -0.1], "Ru from the precursor alone, with no sink for its carbon": [0, 0, 0, 0, 0, 0, 0], "Ru from the precursor alone, if its residues can form solids, and its carbon graphite, with no barrier": [0, 0, 0, 0, 0, 0, 0], "still_changing_in_the_last_cycle": "425 °C", "where_the_film_loses_almost_only_Si,_which_can't_last": "325 to 400 °C", "C left in broken ligands by its first dose": [0, 0, 0, 0, 0, 0, 0], "at_400_°C_where_the_cycles_give_no_growth": {"left_on_each_nm2": {}}}, "rev-vdW-DF2, if every adsorbate crowds every other": {"50 to 75 °C": "no growth of RuSi", "100 to 250 °C": "no growth of RuSi, with solid Si3N4 favoured", "275 to 350 °C": "self-limited growth, with solid Si3N4 favoured", "375 to 400 °C": "self-limited growth", "425 to 450 °C": "unlimited growth, with solid C favoured", "475 to 550 °C": "unlimited growth, with solid C favoured; the precursor by itself deposits more if its residues can form RuC (which is unstable to its elements at 300 °C, and so stands for an impure film)", "575 to 650 °C": "unlimited growth, with solid C favoured"}, "rev-vdW-DF2, if a metal atom can join or leave the film with one halogen, as at a kink": {"50 to 200 °C": "no growth of RuSi, with solid Si3N4 favoured", "225 °C": "self-limited growth, off the film's composition, with solid Si3N4 favoured", "250 to 300 °C": "self-limited growth, off the film's composition, with solid Si3N4 favoured; a dose converts or removes nearly all of the main solid within reach, so the amounts may depend on that assumed depth", "325 °C": "self-limited growth, with solid Si3N4 favoured; a dose converts or removes nearly all of the main solid within reach, so the amounts may depend on that assumed depth", "350 to 375 °C": "self-limited growth; a dose converts or removes nearly all of the main solid within reach, so the amounts may depend on that assumed depth", "400 °C": "self-limited growth", "425 °C": "unlimited growth, with solid C favoured", "450 to 575 °C": "unlimited growth, with solid C favoured; the precursor by itself deposits more if its residues can form RuC (which is unstable to its elements at 300 °C, and so stands for an impure film)", "600 to 650 °C": "unlimited growth, with solid C favoured"}}, "one_simulated_cycle": {"about": "Cycle 23 of rev-vdW-DF2's simulation at 375 °C, on each nm². Only the largest amounts are given.", "doses": [{"dose": "Ru(Me-amd)2(CO)2", "gases_given_off_less_taken_up": {"H2(g)": 8.3, "CO(g)": 2.8, "HCN(g)": 1.8, "Ru(Me-amd)2(CO)2(g)": -1.4, "CH3NCCH2(g)": 1.1, "C2H2(g)": 0.38, "CH3CHNCH3(g)": 0.04}, "left_after_its_purge": {"N*": 2.8, "C2*": 2.5, "CHC*": 0.059}, "change_in_solids": {"RuSi(s)": 4.2, "Ru2Si3(s)": -1.4}}, {"dose": "SiHCl3", "gases_given_off_less_taken_up": {"SiHCl3(g)": -980, "SiCl2(g)": 720, "HCl(g)": 470, "H2(g)": 250, "SiCl4(g)": 250, "HCN(g)": 1.3, "C2H2(g)": 1.2}, "left_after_its_purge": {"SiCl3*": 2.0, "N*": 1.5, "Cl*": 1.2, "C2*": 0.45, "C*": 0.4, "SiCl2*": 0.34}, "change_in_solids": {"RuSi(s)": 1.0, "Ru2Si3(s)": -0.53}}, {"dose": "H2", "gases_given_off_less_taken_up": {"HCl(g)": 8.0, "H2(g)": -7.3, "NH3(g)": 1.3, "C2H4(g)": 0.63, "CH4(g)": 0.041, "HCN(g)": 0.027, "SiHCl3(g)": 0.0053}, "left_after_its_purge": {"N*": 0.19}, "change_in_solids": {"RuSi(s)": -4.7, "Ru2Si3(s)": 2.4}}]}, "simulated_window_up_to_400_°C": {"rev-vdW-DF2": "350 to 400 °C", "r²SCAN+rVV10": "400 °C", "optB88-vdW": "350 °C", "RPBE": "none", "agreement": "The functionals disagree on whether there is one.", "rev-vdW-DF2, if every adsorbate crowds every other": "375 to 400 °C", "rev-vdW-DF2, if a metal atom can join or leave the film with one halogen, as at a kink": "350 to 400 °C", "what the precursor's own deposition leaves of each window if its carbon can also become graphite with no barrier": {"rev-vdW-DF2": "350 to 400 °C", "r²SCAN+rVV10": "400 °C", "optB88-vdW": "350 °C"}, "caveat": "Within rev-vdW-DF2's window, a long dose of the precursor by itself favours solid C. It might go on decomposing on that solid, which the model can't show, so a real window may end far lower.", "solids_within_a_cycle": "At 375 °C rev-vdW-DF2 favours solid C after Ru(Me-amd)2(CO)2, by 1.12 eV an atom; and C after SiHCl3, by 0.97 eV an atom. The model keeps such atoms on top, for another dose to remove, so a real film may be less pure, or that solid.", "self-limited growth, without the window's other conditions": {"rev-vdW-DF2": "225 to 400 °C", "r²SCAN+rVV10": "275 to 400 °C", "optB88-vdW": "225 to 400 °C", "RPBE": "none"}}}